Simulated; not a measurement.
{"formula": "Cu2HgSnS4", "space_group": "I-42m", "property": "Seebeck coefficient against doping and temperature", "of": {"carriers": "holes"}, "method": {"name": "Boltzmann equation at a constant relaxation time, on HSE06's bands with spin–orbit coupling, as our own script fitted them to its levels and r²SCAN's", "program": "The DFT code and BoltzTraP2 26.3.1", "known_error": "In our tests on five undoped semimetals at 300 K, it had the wrong sign in two, and missed the measured coefficients by 8 to 79 μV/K, while it gave another, Fe₂VAl, a false gap of about 1 eV. In our tests on 16 doped crystals with gaps under 1 eV in r²SCAN, it missed 66 measured coefficients by 20 μV/K in the median, and nine in ten by under 70."}, "notes": ["BoltzTraP2 interpolated the bands from 160 k-points that symmetry leaves distinct, and misses further points near the edges by about 5 meV.", "Each mass is that of one parabolic band with as many holes and the same conductivity or Seebeck coefficient. Those are of the holes alone, and count the undoped crystal's own among them.", "The values without an axis are for grains of all orientations side by side.", "While one sign of carrier conducts, the coefficient depends on how the relaxation time changes with energy, and not on its length. The second set of values has scattering in proportion to the density of states, which in doped crystals missed measurements by more, nearly always falling short, and sometimes had the wrong sign.", "Doping only moves the Fermi level in the static crystal's bands, which is crude at 10²¹ per cm³. Phonon drag and polarons are left out, and whether the crystal can be so doped or so heated isn't calculated.", "The remaining notes are on the crystal's structure and ground state.", "r²SCAN puts Cu's and Ag's filled d levels too high, so such a compound's gap is typically 0.6 to 1.1 eV too narrow, and can close."], "caution": "Some of these results are doubtful; see the notes after them.", "values": {"net_doping_per_cm3": [1e+18, 1e+19, 1e+20, 1e+21], "seebeck_coefficient_microvolt_per_K": {"300 K": [498, 309, 168, 59], "600 K": [645, 451, 266, 110], "900 K": [204, 507, 324, 149]}, "seebeck_coefficient_with_scattering_by_density_of_states_microvolt_per_K": {"300 K": [385, 196, 68, 34], "600 K": [438, 332, 164, 64], "900 K": [-430, 140, 226, 89]}, "seebeck_coefficient_by_axis_microvolt_per_K": {"a": {"300 K": [510, 319, 170, 60], "600 K": [648, 455, 268, 111], "900 K": [226, 511, 327, 152]}, "c": {"300 K": [476, 292, 164, 57], "600 K": [637, 444, 261, 107], "900 K": [162, 500, 319, 144]}}, "conductivity_over_relaxation_time_1e18_per_ohm_m_s": {"300 K": [0.041, 0.4, 3.5, 33], "600 K": [0.035, 0.35, 3.4, 32], "900 K": [0.063, 0.33, 3.2, 30]}, "conductivity_over_relaxation_time_by_axis_1e18_per_ohm_m_s": {"a": {"300 K": [0.039, 0.39, 3.6, 33], "600 K": [0.035, 0.35, 3.4, 33], "900 K": [0.062, 0.34, 3.3, 31]}, "c": {"300 K": [0.046, 0.43, 3.5, 31], "600 K": [0.035, 0.35, 3.3, 30], "900 K": [0.064, 0.32, 3.1, 28]}}, "undoped_seebeck_coefficient_microvolt_per_K": {"600 K": -400, "900 K": -251}, "undoped_seebeck_coefficient_with_scattering_by_density_of_states_microvolt_per_K": {"600 K": -580, "900 K": -377}, "undoped_seebeck_coefficient_by_axis_microvolt_per_K": {"a": {"600 K": -387, "900 K": -240}, "c": {"600 K": -421, "900 K": -272}}, "undoped_conductivity_over_relaxation_time_1e18_per_ohm_m_s": {"600 K": 0.0044, "900 K": 0.083}, "undoped_conductivity_over_relaxation_time_by_axis_1e18_per_ohm_m_s": {"a": {"600 K": 0.0042, "900 K": 0.08}, "c": {"600 K": 0.0048, "900 K": 0.089}}, "undoped_carriers_of_each_sign_per_cm3": {"600 K": 1.9e+16, "900 K": 4.1e+17}, "fermi_level_below_the_valence_band_top_eV": {"300 K": [-0.08, -0.01, 0.06, 0.22], "600 K": [-0.23, -0.11, 0.02, 0.21], "900 K": [-0.41, -0.24, -0.05, 0.18]}, "conductivity_mass_in_electron_masses": {"300 K": [0.68, 0.7, 0.8, 0.86], "600 K": [0.8, 0.81, 0.83, 0.88], "900 K": [0.86, 0.86, 0.87, 0.93]}, "seebeck_mass_in_electron_masses": {"300 K": [1.0, 1.1, 1.6, 2.0], "600 K": [1.7, 1.7, 1.8, 2.0], "900 K": [1.9, 1.9, 1.9, 2.0]}, "highest_power_factor_over_relaxation_time_1e10_W_per_m_K2_s": {"300 K": 14, "600 K": 39, "900 K": 68}, "doping_at_that_power_factor_per_cm3": {"300 K": 4e+20, "600 K": 7e+20, "900 K": 1e+21}, "seebeck_coefficient_at_that_power_factor_microvolt_per_K": {"300 K": 102, "600 K": 128, "900 K": 149}, "gap_of_these_bands_eV": 0.7}, "structure": {"cell": {"a": 5.587, "c": 10.931}, "sites": [["Cu", "4d", 0, 0.5, 0.25], ["Hg", "2a", 0, 0, 0], ["Sn", "2b", 0, 0, 0.5], ["S", "8i", 0.2399, 0.2399, 0.3588]], "relaxed_in": "r²SCAN", "starting_structure": "a calculated one from the Materials Project"}, "ground_state": {"method": "r²SCAN", "program": "dft", "energy_above_hull_meV_per_atom": 6, "magnetic_order": "none"}, "notes_on_the_results": {"notes": ["The bands are r²SCAN's, corrected by a fit to HSE06's own levels at 70 k-points. Near the edges the fit misses a point that is left out of it by about 25 meV, on average.", "The bands have a gap of 0.70 eV, against next to no gap or overlap in r²SCAN with spin–orbit coupling. HSE06 was made self-consistent on a thin k-mesh, which can widen a narrow gap by about 0.05 eV.", "Within 0.3 eV of their top, the valence bands have maxima at Γ (one valley), at Γ (one valley, 0.07 eV lower) and at Γ (one valley, 0.08 eV lower).", "If the real crystal has a gap, even HSE06 may leave it too narrow or closed, since the structure was relaxed without one, which can move the bonds that set it.", "The undoped crystal's own electrons and holes change the coefficient by 10 μV/K or more up to 10¹⁹ per cm³ at 900 K, and the second set's often at heavier doping and lower temperature too. Those values hang on the gap, and on giving electrons and holes the same relaxation time.", "The undoped values hang on the gap, and the coefficient above all on the assumption that electrons and holes have the same relaxation time. At 600 K they hold only for a perfect crystal, since a real one's defects can outnumber so few carriers. At 300 K the gap is too wide for the sums to give them.", "The highest power factor is sought among the dopings of 10¹⁷ to 10²¹ per cm³ that give the coefficient the carriers' own sign, and leave the Fermi level within 0.5 eV of the gap. At 900 K it is still rising at one of those limits."]}, "run_times": {"this_property": ["r²SCAN+SOC single point with band energies, 6 runs (8 atoms, 288 k-points): from 19 s (bands at 2 k-points) to 85 s (bands at 82 k-points) on 16 vCPUs (AMD EPYC), summing to 4.2 min.", "Gaussian-process model of a hybrid's correction to the bands, 5 runs: 1 to 2 s each on 4 vCPUs (AMD EPYC), summing to 7 s.", "HSE06+SOC single point with band energies, 4 runs (8 atoms, 3×3×3 k-mesh, light settings): from 5.7 min to 8.0 min (both of those: bands at 15 k-points) on 16 vCPUs (AMD EPYC), summing to 28 min.", "BoltzTraP2, band interpolation and Boltzmann transport (8 atoms, 10 bands, 160 irreducible k-points): 10 s on 4 vCPUs (AMD EPYC).", "BoltzTraP2, band interpolation and search for valleys (8 atoms, 10 bands, 160 irreducible k-points): 11 s on 4 vCPUs (AMD EPYC).", "Together these used 8.6 vCPU-hours."]}}